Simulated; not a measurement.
{"formula": "As4Se3", "space_group": "R-3m", "property": "relaxed structure and formation energy", "method": {"name": "r²SCAN+rVV10", "program": "dft", "known_error": "On layered crystals in our tests, it missed measured formation enthalpies by 0.08 eV per atom and volumes by 1.9% on average. Its competing phases and elements may have used any of our builds. Put on one zero, their energies agreed within 0.13 meV per atom in nine of ten, but about one magnetic run in fifty ended in another state."}, "notes": ["The hull is built from a list of measured and predicted phases of these elements, in the same method. Most of those were relaxed by a learned potential and then loosely by DFT, which in a few left the potential's cell as it was.", "A label such as As1 counts that element's sites, in the structure's order.", "The formation energy is relative to grey As and trigonal Se."], "caution": "Some of these results are doubtful; see the notes after them.", "structure": {"cell": {"a": 3.752, "c": 39.502}, "sites": [["As", "6c", 0, 0, 0.1501], ["As", "6c", 0, 0, 0.2891], ["Se", "3a", 0, 0, 0], ["Se", "6c", 0, 0, 0.4146]], "relaxed_in": "r²SCAN+rVV10", "before_relaxation": {"source": "a calculated one from the Alexandria database", "space_group": "R-3m", "cell": {"a": 3.799, "c": 40.389}, "sites": [["As", "6c", 0, 0, 0.1502], ["As", "6c", 0, 0, 0.2897], ["Se", "3a", 0, 0, 0], ["Se", "6c", 0, 0, 0.4134]]}}, "values": {"formation_energy_eV_per_atom": -0.064, "energy_above_hull_meV_per_atom": 34, "cohesive_energy_eV_per_atom": 2.97, "band_gap_eV": 0.0, "states_at_fermi_level_per_eV_per_atom": 0.015, "unenhanced_sommerfeld_coefficient_mJ_per_K2_per_mol_of_atoms": 0.04, "density_g_per_cm3": 5.55, "volume_Å3_per_atom": 22.94, "magnetic_order": "none", "dimensions_of_bonding": 2, "is_polar": false, "nearest_neighbours_Å": {"As–As": 2.53, "As–Se": 2.61}, "neighbours": {"As1": "3 As at 2.53 Å", "As2": "6 Se (3 at 2.61 and 3 at 2.78 Å) [AsSe₆ octahedron, angles 85 to 92°]", "Se1": "6 As at 2.78 Å", "Se2": "3 As at 2.61 Å"}, "lowest_mixture_of_other_formulas": [{"formula": "As2Se3", "space_group": "P2_1/c", "share_of_atoms": 0.714, "formation_energy_eV_per_atom": -0.137, "structure_is_from": "the Materials Project"}, {"formula": "As", "share_of_atoms": 0.286}], "energy_above_that_mixture_meV_per_atom": 34}, "notes_on_the_results": {"notes": ["DFT reaches this structure both by itself and after a learned potential has taken the relaxation's first steps. No distortion of lower symmetry was looked for, except any that an order of spins or orbitals brings, so the crystal may be unstable against one.", "The states at the Fermi level are averaged over about 0.1 eV. The mesh of k-points doesn't resolve so few, so they and the Sommerfeld coefficient are only rough.", "Through its 6 Se, As2 shares edges with 9 As, and corners with 3 As (As–Se–As 180°).", "The strongest bonds, judged by their lengths, form layers, and the shortest contact between those is As–Se at 3.48 Å.", "Another structure of this formula, one from the Materials Project in space group Pnma, made of separate As₄Se₃ molecules, lies 14 meV per atom below the crystal. That structure has a formation energy of −0.078 eV per atom and 28.3 Å³ per atom, and is listed with 28 atoms in its primitive cell. On its own mesh of k-points, that structure's gap is 1.6 eV in r²SCAN+rVV10.", "No moments survive from a start with parallel spins.", "Any gap is under 0.05 eV, as the valence and conduction bands touch or nearly do.", "Its bands, in r²SCAN+rVV10, touch or overlap only slightly, and that functional can close a real gap."]}, "run_times": {"relaxation_and_ground_state": ["The learned potential PET-MAD, first guess at the structure, which DFT may not use (7 atoms): 9 s on 4 vCPUs (AMD EPYC).", "r²SCAN+rVV10 single point, 4 runs (7 atoms): from 5 s (100 k-points, light settings) to 9 s (100 k-points, spin-polarised, light settings) on 4 vCPUs (AMD EPYC), summing to 31 s.", "r²SCAN+rVV10 relaxation, 5 runs (7 atoms): from 7 s (128 k-points, 2 steps) to 24 s (128 k-points, 9 steps) on 4 vCPUs (AMD EPYC), summing to 70 s.", "r²SCAN+rVV10 relaxation (7 atoms, 256 k-points, 8 steps): 12 s on 16 vCPUs (AMD EPYC).", "r²SCAN+rVV10 single point with band energies, 5 runs (7 atoms, 128 k-points): from 8 s (bands at 22 k-points) to 11 s (bands at 89 k-points) on 4 vCPUs (AMD EPYC), summing to 48 s.", "r²SCAN+rVV10 single point with band energies (7 atoms, 128 k-points, bands at 527 k-points): 14 s on 16 vCPUs (AMD EPYC).", "Together these used 17 vCPU-minutes."]}}